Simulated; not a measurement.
{"formula": "Zn3TeS2", "space_group": "Cc", "property": "point defect", "of": {"defect": "S vacancy", "site": ["S", "4a", 0.4005, 0.2568, 0.6369]}, "method": {"name": "HSE06 supercell at one k-point, with the atoms held where r²SCAN left them after a search in PBEsol, and corrected for its size", "program": "VASP 6.6.1, with our DFT code for the band gap and the permittivities, and pydefect 0.10.1 for the correction", "known_error": "Seven anion vacancies' levels were 0.5 eV from measured ones on average."}, "notes": ["Only the nearest neighbours are listed, so longer bonds may be left out.", "The remaining notes are on the crystal's structure and ground state.", "The gap in r²SCAN is typically 20 to 30% too narrow, by our tests."], "caution": "Some of these results are doubtful; see the notes after them.", "structure": {"cell": {"a": 6.892, "b": 11.947, "c": 6.883, "beta": 109.35}, "sites": [["Zn", "4a", 0, 0.0813, 0], ["Zn", "4a", 0.0364, 0.2355, 0.5024], ["Zn", "4a", 0.0448, 0.3992, 0.0326], ["Te", "4a", 0.4021, 0.0859, 0.1348], ["S", "4a", 0.4005, 0.2568, 0.6369], ["S", "4a", 0.4021, 0.4171, 0.1359]], "relaxed_in": "r²SCAN", "starting_structure": "a calculated one from the Alexandria database"}, "values": {"host_band_gap_eV": 2.58, "stable_charges": [2, 0, -2], "transition_levels": [{"charges": "+2/0", "above_valence_band_eV": 1.21, "below_conduction_band_eV": 1.37}, {"charges": "0/-2", "above_valence_band_eV": 2.08, "below_conduction_band_eV": 0.5}]}, "ground_state": {"method": "r²SCAN", "program": "our DFT code", "energy_above_hull_meV_per_atom": 42, "magnetic_order": "none"}, "notes_on_the_results": {"notes": ["Charges from +2 to −4 were calculated, in a supercell of 48 atoms whose images lie 10.5 Å apart. There, at one mean-value k-point, away from Γ, VASP relaxed 21 defect structures with PBEsol, and then, with r²SCAN, the best at each charge that the defect held. A relaxation stops, often at its first step in the second functional, once it is predicted to gain under 4 meV more in the first or 8 meV in the second, and that gain is counted. One that runs out of steps may have up to 50 meV left. The size correction (after Kumagai and Oba) uses a static permittivity of 9.6 to 9.7 by axis. Of two sites it is on the one that is lowest at a charge of +2, by 0.03 eV in PBEsol. Its other charges were started only there, and on another site its levels may differ.", "VASP then ran HSE06 on five of the defect's structures and on the perfect cell, with the atoms held. Those are the states that were stable in r²SCAN or might become so, and the hybrid hasn't tested any other charge. The valence-band top is the perfect cell's highest level, moved by r²SCAN's step from its k-point to the true top, and the gap of 2.6 eV is HSE06's by our DFT code. These values leave out spin–orbit coupling, which narrows the ground state's gap by 0.10 eV.", "As the Fermi level rises through the gap, the defect's charge goes from +2 to 0, then −2. (+2/0) lies 1.21 eV above the valence-band top and 1.37 eV below the conduction-band bottom. It takes more than one electron at once (negative U), and there the charge +1 lies 0.48 eV higher. (0/−2) lies 2.08 eV above the valence-band top and 0.50 eV below the conduction-band bottom. It takes more than one electron at once (negative U), and there the charge −1 lies 0.15 eV higher.", "Counting from the valence-band top, the study from r²SCAN's energies, in the same gap, has (+2/0) at 1.20 eV; (0/−2) at 1.95 eV.", "At a charge of +2, its 4 nearest Zn (at first 2.34 to 2.38 Å away) move about 0.65 Å outwards. At a charge of 0, its 4 nearest Zn (at first 2.34 to 2.38 Å away) move by up to 0.6 Å outwards and 0.6 Å inwards. At a charge of −2, one Zn atom nearby moves 1.2 Å, and then has 1 Zn at 2.39 Å, 1 S at 2.44 Å and 1 Te at 2.73 Å, while one other Zn atom moves 1.0 Å towards the site.", "HSE06 often makes so wide a gap too narrow, by a few tenths of an eV or, in the widest, by over 2 eV, so levels may lie further from one edge or both than is given, and one just inside the true gap may be missed."]}, "run_times": {"this_property": ["Our DFT code, r²SCAN single point (12 atoms, 36 k-points): 11 s on 4 vCPUs (Intel Xeon 6975P-C).", "Our DFT code, HSE06 single point (12 atoms, 36 k-points): 83 s on 16 vCPUs (Intel Xeon).", "Our DFT code, r²SCAN single point with band energies (12 atoms, 80 k-points, bands at 4 k-points): 13 s on 4 vCPUs (Intel Xeon 6975P-C).", "Our DFT code, r²SCAN DFPT Γ-point phonons, permittivity and Born charges with their ground state (12 atoms, 4×4×4 k-mesh, further k-points of its own for the field's response): 1.8 min on 16 vCPUs (AMD EPYC).", "pydefect, finite-size charge corrections, 27 runs: 2 to 3 s each on 4 vCPUs, summing to 60 s.", "Its runs, timed or not, include those on the perfect crystal, and the semilocal search for the defect's structures."]}}